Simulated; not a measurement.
{"formula": "NbPdBi", "space_group": "I4/mmm", "property": "orbital make-up of the electronic states", "method": {"name": "r²SCAN, with Löwdin's projections of the states", "program": "our DFT code", "known_error": "In our tests on 61 crystals, our DFT code and VASP agreed within 0.05 eV on a centre and 1 point on a share nine times in ten, but another choice of orbitals often changes a share by 10 to 60% of itself, and typically moves a centre by 0.1 eV, or by 0.3 for an early metal's d and 0.7 for a metal's p."}, "notes": ["Our DFT code projects the states on free atoms' orbitals, made orthogonal by Löwdin's method, and our own script averages over energy, so counts and shares are approximate.", "A shell's centre is the mean energy of the middle 80% of its filled states, over all its element's atoms, and its marks are the means around their 10% and 90% points. Its count includes its share of the bonds, so a formally empty shell has one too.", "Energies are from the Fermi level, and states are counted down to −12 eV, or −17 for Nb 4d, Bi 6s and Bi 6p. A shell may have gaps between its marks, so its centre is a mean and needn't be a level. Weight in a distant band can pull a mark far out, and the centre too.", "Densities of states are of both spins, and are converged to about 5%, except beside narrow peaks and in dips. Those at the Fermi level are averaged over about 0.1 eV, so beside a steep edge they take in its tail.", "The rest of the states lies in shells that aren't named, such as most elements' outer s, or in no orbital, as between the atoms. Most metals' empty p shells aren't projected on, so their neighbours' counts and shares take in part of that weight.", "These states are calculated without spin–orbit coupling, which would split Bi 6p."], "values": {"filled_shells": {"Nb 4d": {"electrons_per_atom": 4.3, "centre_eV": -2.18, "lower_mark_eV": -4.7, "upper_mark_eV": -0.3}, "Pd 4d": {"electrons_per_atom": 9.2, "centre_eV": -3.39, "lower_mark_eV": -4.6, "upper_mark_eV": -1.6}, "Bi 6s": {"electrons_per_atom": 1.7, "centre_eV": -11.03, "lower_mark_eV": -12.1, "upper_mark_eV": -4.6}, "Bi 6p": {"electrons_per_atom": 3.3, "centre_eV": -3.32, "lower_mark_eV": -5.4, "upper_mark_eV": -0.8}}, "states_at_the_fermi_level_per_eV_per_atom": 0.78, "mean_states_per_eV_per_atom_in_ranges_from_the_fermi_level": {"−1.5 to 0 eV": 0.79, "−0.3 to 0 eV": 0.77, "0 to 0.3 eV": 0.71, "0 to 1.5 eV": 0.48}, "shares_at_the_fermi_level_percent": {"Nb 4d": 53, "Pd 4d": 20, "Bi 6p": 18, "Bi 6s": 2, "the rest": 8}, "states_at_the_fermi_level_per_eV_per_atom_of_its_element": {"Nb 4d": 1.23, "Pd 4d": 0.46, "Bi 6s": 0.037, "Bi 6p": 0.41}}, "structure": {"cell": {"a": 4.105, "c": 14.495}, "sites": [["Nb", "4c", 0, 0.5, 0], ["Pd", "4e", 0, 0, 0.1357], ["Bi", "4e", 0, 0, 0.339]], "relaxed_in": "r²SCAN", "starting_structure": "a calculated one from the Alexandria database"}, "ground_state": {"method": "r²SCAN", "program": "our DFT code", "energy_above_hull_meV_per_atom": 33, "magnetic_order": "none"}, "notes_on_the_results": {"notes": ["Within 1.5 eV of the Fermi level the density of states, per eV and atom and averaged over about 0.1 eV, is highest (0.92) at −1.30 eV. Within 1.5 eV of the Fermi level it is lowest (0.31) at +1.15 eV."]}, "run_times": {"this_property": ["Our DFT code, r²SCAN single point with density of states (6 atoms, 9×9×9 k-mesh, 17×17×17 k-mesh for the density of states): 14 s on 16 vCPUs (AMD EPYC)."]}}